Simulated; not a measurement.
{"formula": "PdAgSb4", "space_group": "P2_1/c", "property": "orbital make-up of the electronic states", "method": {"name": "r²SCAN, with Löwdin's projections of the states", "program": "our DFT code", "known_error": "In our tests on 61 crystals, our DFT code and VASP agreed within 0.05 eV on a centre and 1 point on a share nine times in ten, but another choice of orbitals often changes a share by 10 to 60% of itself, and typically moves a centre by 0.1 eV, or by 0.3 for an early metal's d and 0.7 for a metal's p."}, "notes": ["Our DFT code projects the states on free atoms' orbitals, made orthogonal by Löwdin's method, and our own script averages over energy, so counts and shares are approximate.", "A shell's centre is the mean energy of the middle 80% of its filled states, over all its element's atoms, and its marks are the means around their 10% and 90% points. Its count includes its share of the bonds, so a formally empty shell has one too.", "Energies are from the Fermi level, and states are counted down to −12 eV, or −17 for Sb 5s and Sb 5p. A shell may have gaps between its marks, so its centre is a mean and needn't be a level. Weight in a distant band can pull a mark far out, and the centre too.", "Densities of states are of both spins, and are converged to about 5%, except beside narrow peaks and in dips. Those at the Fermi level are averaged over about 0.1 eV, so beside a steep edge they take in its tail.", "The rest of the states lies in shells that aren't named, such as most elements' outer s, or in no orbital, as between the atoms. Most metals' empty p shells aren't projected on, so their neighbours' counts and shares take in part of that weight.", "These states are calculated without spin–orbit coupling, which would split Sb 5p."], "structure": {"cell": {"a": 6.652, "b": 6.645, "c": 6.642, "beta": 90.15}, "sites": [["Pd", "2a", 0, 0, 0], ["Ag", "2d", 0.5, 0, 0.5], ["Sb", "4e", 0.1147, 0.1294, 0.3704], ["Sb", "4e", 0.3663, 0.6199, 0.3814]], "relaxed_in": "r²SCAN", "starting_structure": "a calculated one from the Alexandria database"}, "values": {"filled_shells": {"Pd 4d": {"electrons_per_atom": 9.2, "centre_eV": -3.86, "lower_mark_eV": -5.3, "upper_mark_eV": -2.5}, "Ag 4d": {"electrons_per_atom": 9.7, "centre_eV": -5.52, "lower_mark_eV": -6.1, "upper_mark_eV": -4.5}, "Sb 5s": {"electrons_per_atom": 1.8, "centre_eV": -9.25, "lower_mark_eV": -11.2, "upper_mark_eV": -3.8}, "Sb 5p": {"electrons_per_atom": 3.3, "centre_eV": -3.0, "lower_mark_eV": -6.7, "upper_mark_eV": -0.7}}, "states_at_the_fermi_level_per_eV_per_atom": 0.49, "mean_states_per_eV_per_atom_in_ranges_from_the_fermi_level": {"−1.5 to 0 eV": 0.5, "−0.3 to 0 eV": 0.41, "0 to 0.3 eV": 0.47, "0 to 1.5 eV": 0.43}, "shares_at_the_fermi_level_percent": {"Sb 5p": 74, "Sb 5s": 9, "Pd 4d": 8, "Ag 4d": 4, "the rest": 5}, "states_at_the_fermi_level_per_eV_per_atom_of_its_element": {"Pd 4d": 0.23, "Ag 4d": 0.13, "Sb 5s": 0.066, "Sb 5p": 0.55}}, "ground_state": {"method": "r²SCAN", "program": "our DFT code", "energy_above_hull_meV_per_atom": 84, "magnetic_order": "none"}, "notes_on_the_results": {"notes": ["Within 1.5 eV of the Fermi level the density of states, per eV and atom and averaged over about 0.1 eV, is highest (0.68) at −1.30 eV. Within 1.5 eV of the Fermi level it is lowest (0.32) at +1.20 eV."]}, "run_times": {"this_property": ["Our DFT code, r²SCAN single point with density of states (12 atoms, 6×6×6 k-mesh, 10×10×10 k-mesh for the density of states): 1.9 min on 16 vCPUs (Intel Xeon)."]}}